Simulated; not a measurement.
{"material": "TiB on SiGe(110)", "family": "metallic compounds on silicon and germanium", "design": {"semiconductor": "SiGe", "face": "(110)", "contact": "TiB"}, "name": "TiB on SiGe(110)", "semiconductor": "SiGe", "semiconductor_face": "(110)", "contact": "TiB", "contact_structure": "relaxed from COD 9008946", "contact_space_group": "Pnma", "spin": "none, so any magnetic order is left out", "terminating_element": null, "segregated_element": null, "method": "Periodic cells of alternating semiconductor and contact, each with two interfaces and its own orientation of the contact, which takes the strain. The learned potential PET-MAD chose each cell's endings and arrangement. Our DFT code then relaxed all but the semiconductor's middle in r²SCAN (PAW, 480 eV). A barrier joins r²SCAN's Fermi level to the bulk's HSE06 band edges through the electrostatic potential in that middle, with spin–orbit coupling in the valence edge. It and the interface energy are means of the cell's two interfaces. The interface energy is against the bulk semiconductor and the strained contact, whose strain energy is the learned potential's, at the chemical potentials given, which are in the middle of any range that is left free, and against the pure element for any added atoms. That with no reservoir has each cell at the potentials that favour it least, of those that the two crystals allow. A relaxation has settled once its forces are under 0.12 eV/Å and the next step promises under 0.03 eV, or once they are under 0.35 eV/Å and two steps have gained under 0.03 eV.", "check_against_measurements": {"summary": "This method failed its comparison with measurements on such contacts. Against published barriers of 12 compound contacts on Si and Ge, half of them sputtered nitrides and most with one reading, it was 0.30 eV off (root mean square). The difference between two contacts was 0.36 eV off, which is worse than the 0.26 eV of predicting none, and had the right sign in only 7 of 18 pairs that differ by 0.2 eV or more. Three of the nitrides, including the worst miss, had an amorphous layer at the interface, which the calculation lacks, but it fails without them too. SiGe and interface energies are unchecked. So these values are this method's, and aren't known to be a real contact's.", "properties": {}}, "notes": ["every interface is clean and at 0 K; the search lets the outer 3 to 4 Å of each crystal mix, which for a reactive metal can take up most or all of the contact, as that may be only 11 Å thick", "the search is short and can miss the lowest arrangement, and the barriers have no image lowering or band bending", "the k-mesh is shifted to leave out the zone's centre, so states at a band's very edge aren't sampled; a negative barrier means that the Fermi level lies in the band, and its size is rough", "VASP supplied the band edges' small steps from the k-mesh to the true extrema, and the spin–orbit shift", "SiGe is an ordered crystal, which stands for the alloy with equal parts"], "electron_barrier_eV": 0.64, "hole_barrier_eV": 0.39, "hse06_band_gap_eV": 1.03, "interface_energy_J_per_m2": 1.33, "interface_energy_with_no_reservoir_J_per_m2": 1.99, "values_are": "means over the cells", "cells_without_a_result": 0, "barrier_standard_error_eV": 0.08, "barrier_standard_error_is": "from the 0.14 eV by which such a contact's cells usually scatter", "chemical_potentials_against_the_elements_eV": {"Si": 0.01, "Ge": 0.01, "Ti": -0.9, "B": -0.9}, "cells": [{"contact_face": "(110)", "contact_strains_percent": [5.4, -0.4], "area_angstrom2": 65.2, "formula": "B36Ge40Si38Ti40", "electron_barrier_eV": 0.68, "hole_barrier_eV": 0.36, "interface_energy_J_per_m2": 1.44, "rough_electron_barriers_at_the_semiconductors_upper_and_lower_faces_from_the_field_in_its_middle_eV": [0.78, 0.58], "k_mesh": [4, 4, 1], "largest_force_eV_per_angstrom": 0.055, "relaxation_settled": true, "thickest_mixed_layer_angstrom": 0.0, "contact_atoms": 76, "contact_atoms_over_3.6_angstrom_from_the_semiconductors": 44, "structure_from_the_learned_potential": {"lattice_angstrom": [[3.921, 5.545, 0.0], [-7.841, 5.545, 0.0], [0.273, -3.848, 37.952]], "species": ["Ti", "Ti", "Ti", "Ti", "B", "B", "B", "B", "Ti", "Ti", "Ti", "Ti", "B", "B", "B", "B", "Ti", "Ti", "Ti", "Ti", "Si", "Si", "Ge", "Ge", "Ge", "Ge", "Ge", "Si", "Ge", "Si", "Si", "Si", "Si", "Ge", "Si", "Ge", "Ge", "Si", "Si", "Si", "Ge", "Ge", "Ge", "Si", "Si", "Si", "Ge", "Ge", "Ge", "Si", "Si", "Si", "Ge", "Ge", "Ge", "Si", "Si", "Si", "Ge", "Ge", "Ge", "Si", "Si", "Si", "Ge", "Ge", "Ge", "Si", "Si", "Si", "Ge", "Ge", "Ge", "Si", "Si", "Si", "Ge", "Ge", "Ge", "Ge", "Si", "Si", "Ge", "Ge", "Si", "Si", "Ge", "Ge", "Si", "Ge", "Si", "Ge", "Ge", "Si", "Ge", "Si", "Ge", "Si", "Ti", "Ti", "Ti", "Ti", "B", "B", "B", "B", "Ti", "Ti", "Ti", "Ti", "B", "B", "B", "B", "Ti", "Ti", "Ti", "Ti", "B", "B", "B", "B", "Ti", "Ti", "Ti", "Ti", "B", "B", "B", "B", "Ti", "Ti", "Ti", "Ti", "B", "B", "B", "B", "Ti", "Ti", "Ti", "Ti", "B", "B", "B", "B", "Ti", "Ti", "Ti", "Ti", "B", "B", "B", "B"], "cartesian_positions_angstrom": [[-1.015, 6.525, -15.54], [-4.933, 9.291, -15.508], [-1.535, 3.717, -15.129], [-5.428, 6.454, -15.054], [0.784, 3.072, -14.686], [-3.118, 5.802, -14.678], [0.945, 7.483, -14.566], [-2.939, 10.214, -14.536], [-4.334, 3.856, -14.19], [-0.362, 1.093, -14.154], [0.994, 5.237, -13.81], [-2.912, 7.978, -13.795], [-0.356, 7.155, -13.446], [-4.246, 9.878, -13.404], [-0.291, 3.366, -13.311], [-4.081, 6.025, -13.198], [-1.679, 5.41, -12.816], [-5.8, 8.172, -12.714], [-2.254, 2.413, -12.404], [-6.21, 5.284, -12.342], [2.741, 5.494, -11.982], [-1.234, 8.111, -11.867], [-3.723, 4.492, -11.612], [0.142, 3.836, -11.373], [-3.729, 8.892, -11.322], [-5.905, 7.1, -10.136], [-1.976, 1.515, -9.895], [-3.897, 11.092, -9.868], [-1.843, 6.947, -9.746], [0.068, 5.526, -9.701], [-3.939, 5.733, -9.646], [-5.91, 8.273, -7.967], [-1.958, 2.766, -7.84], [-3.941, 9.678, -7.9], [-1.924, 8.372, -7.833], [-3.884, 4.2, -7.8], [0.002, 4.13, -7.78], [-3.914, 5.572, -5.854], [-7.847, 5.524, -5.916], [0.008, 5.545, -5.863], [-1.946, 6.947, -5.884], [-5.885, 6.934, -5.932], [1.964, 6.928, -5.88], [-1.96, 8.317, -3.921], [-5.881, 8.317, -3.921], [-1.96, 2.772, -3.921], [-3.921, 4.158, -3.921], [-3.921, 9.703, -3.921], [0.0, 4.158, -3.921], [-3.921, 5.545, -1.96], [0.0, 0.0, -1.96], [0.0, 5.545, -1.96], [-1.96, 6.931, -1.96], [-5.881, 6.931, -1.96], [1.96, 6.931, -1.96], [-1.96, 8.317, 0.0], [-5.881, 8.317, 0.0], [-1.96, 2.772, 0.0], [-3.921, 4.158, 0.0], [-3.921, 9.703, 0.0], [0.0, 4.158, 0.0], [-3.921, 5.545, 1.96], [-7.841, 5.545, 1.96], [0.0, 5.545, 1.96], [-1.96, 6.931, 1.96], [-5.881, 6.931, 1.96], [1.96, 6.931, 1.96], [-1.96, 8.317, 3.921], [1.96, 2.772, 3.921], [-1.96, 2.772, 3.921], [-3.921, 4.158, 3.921], [-3.921, 9.703, 3.921], [0.0, 4.158, 3.921], [-3.903, 5.551, 5.909], [-7.859, 5.595, 5.798], [-0.011, 5.499, 5.938], [-1.929, 6.932, 5.898], [-5.878, 6.933, 5.892], [1.919, 6.943, 5.908], [-3.9, 9.667, 7.637], [-1.914, 8.356, 7.84], [1.953, 2.788, 7.854], [-3.905, 4.205, 7.917], [-0.035, 4.129, 7.954], [-1.997, 2.744, 7.923], [-3.928, 11.051, 9.522], [1.847, 6.69, 9.733], [-1.867, 6.959, 9.79], [-3.93, 5.732, 9.823], [-5.974, 7.025, 9.89], [-0.124, 5.319, 10.081], [-3.912, 9.202, 11.005], [-5.502, 4.098, 11.905], [-1.538, 1.794, 11.999], [-3.201, 5.16, 12.036], [0.717, 2.418, 12.083], [2.031, 4.496, 12.381], [-1.774, 7.2, 12.388], [-0.686, 4.541, 12.777], [-4.656, 7.4, 12.89], [-7.294, 5.773, 13.345], [-3.364, 3.016, 13.397], [-4.84, 5.083, 13.741], [-0.84, 2.344, 13.859], [-0.602, 6.67, 13.965], [-4.557, 9.479, 14.088], [1.657, 6.071, 14.343], [-2.297, 8.796, 14.394], [-2.772, 5.978, 14.663], [1.172, 3.183, 14.688], [-0.485, 5.344, 15.07], [-4.414, 8.115, 15.124], [-4.226, 4.211, 15.219], [-0.28, 1.425, 15.25], [-5.593, 6.163, 15.647], [-1.684, 3.399, 15.666], [-0.262, 7.517, 16.076], [-4.169, 10.294, 16.116], [-1.607, 9.46, 16.473], [2.316, 6.683, 16.474], [-1.445, 5.554, 16.599], [-5.361, 8.313, 16.633], [-3.065, 7.681, 17.025], [0.847, 4.916, 17.008], [-3.564, 4.855, 17.405], [0.357, 2.078, 17.42], [-5.204, 6.989, 17.823], [-1.289, 4.227, 17.811], [-1.097, 8.64, 17.987], [2.808, 5.868, 17.987], [-6.372, 5.031, 18.385], [-2.461, 2.266, 18.376], [-1.05, 6.394, 18.769], [-4.97, 9.165, 18.781], [-2.408, 8.335, 19.184], [1.502, 5.563, 19.171], [-2.233, 4.439, 19.327], [-6.145, 7.202, 19.332], [-3.86, 6.568, 19.732], [0.051, 3.796, 19.72], [-4.36, 3.732, 20.138], [-0.438, 0.956, 20.125], [-5.99, 5.869, 20.527], [-2.085, 3.103, 20.522], [-1.89, 7.516, 20.696], [2.016, 4.746, 20.677], [-3.247, 9.454, 21.102], [0.663, 6.684, 21.09], [-1.838, 5.271, 21.481], [-5.757, 8.045, 21.479], [-3.192, 7.214, 21.899], [0.71, 4.45, 21.869], [-3.023, 3.301, 22.047], [-6.928, 6.082, 22.029]]}, "structure_relaxed_in_r2scan": {"lattice_angstrom": [[3.921, 5.545, 0.0], [-7.841, 5.545, 0.0], [0.267, -3.839, 37.909]], "species": ["Ti", "Ti", "Ti", "Ti", "B", "B", "B", "B", "Ti", "Ti", "Ti", "Ti", "B", "B", "B", "B", "Ti", "Ti", "Ti", "Ti", "Si", "Si", "Ge", "Ge", "Ge", "Ge", "Ge", "Si", "Ge", "Si", "Si", "Si", "Si", "Ge", "Si", "Ge", "Ge", "Si", "Si", "Si", "Ge", "Ge", "Ge", "Si", "Si", "Si", "Ge", "Ge", "Ge", "Si", "Si", "Si", "Ge", "Ge", "Ge", "Si", "Si", "Si", "Ge", "Ge", "Ge", "Si", "Si", "Si", "Ge", "Ge", "Ge", "Si", "Si", "Si", "Ge", "Ge", "Ge", "Si", "Si", "Si", "Ge", "Ge", "Ge", "Ge", "Si", "Si", "Ge", "Ge", "Si", "Si", "Ge", "Ge", "Si", "Ge", "Si", "Ge", "Ge", "Si", "Ge", "Si", "Ge", "Si", "Ti", "Ti", "Ti", "Ti", "B", "B", "B", "B", "Ti", "Ti", "Ti", "Ti", "B", "B", "B", "B", "Ti", "Ti", "Ti", "Ti", "B", "B", "B", "B", "Ti", "Ti", "Ti", "Ti", "B", "B", "B", "B", "Ti", "Ti", "Ti", "Ti", "B", "B", "B", "B", "Ti", "Ti", "Ti", "Ti", "B", "B", "B", "B", "Ti", "Ti", "Ti", "Ti", "B", "B", "B", "B"], "cartesian_positions_angstrom": [[-1.009, 6.518, -15.507], [-4.911, 9.29, -15.481], [-1.52, 3.704, -15.106], [-5.413, 6.468, -15.027], [0.788, 3.066, -14.67], [-3.12, 5.812, -14.661], [0.946, 7.477, -14.562], [-2.894, 10.215, -14.512], [-4.328, 3.876, -14.158], [-0.34, 1.091, -14.155], [0.984, 5.247, -13.793], [-2.901, 7.98, -13.792], [-0.341, 7.15, -13.433], [-4.195, 9.879, -13.386], [-0.286, 3.35, -13.296], [-4.077, 6.051, -13.184], [-1.677, 5.401, -12.828], [-5.774, 8.177, -12.691], [-2.225, 2.409, -12.414], [-6.183, 5.298, -12.307], [2.757, 5.497, -11.98], [-1.2, 8.099, -11.856], [-3.685, 4.475, -11.601], [0.164, 3.874, -11.38], [-3.71, 8.914, -11.317], [-5.973, 7.125, -10.128], [-1.996, 1.527, -9.88], [-3.925, 11.095, -9.838], [-1.861, 6.938, -9.763], [0.058, 5.51, -9.662], [-3.991, 5.738, -9.663], [-5.921, 8.262, -7.944], [-1.979, 2.779, -7.82], [-3.958, 9.669, -7.888], [-1.935, 8.367, -7.835], [-3.909, 4.212, -7.803], [-0.008, 4.119, -7.75], [-3.924, 5.57, -5.854], [-7.858, 5.523, -5.907], [-0.001, 5.55, -5.85], [-1.955, 6.947, -5.889], [-5.897, 6.926, -5.924], [1.953, 6.93, -5.877], [-1.96, 8.317, -3.921], [-5.881, 8.317, -3.921], [-1.96, 2.772, -3.921], [-3.921, 4.158, -3.921], [-3.921, 9.703, -3.921], [0.0, 4.158, -3.921], [-3.921, 5.545, -1.96], [0.0, 0.0, -1.96], [0.0, 5.545, -1.96], [-1.96, 6.931, -1.96], [-5.881, 6.931, -1.96], [1.96, 6.931, -1.96], [-1.96, 8.317, 0.0], [-5.881, 8.317, 0.0], [-1.96, 2.772, 0.0], [-3.921, 4.158, 0.0], [-3.921, 9.703, 0.0], [0.0, 4.158, 0.0], [-3.921, 5.545, 1.96], [-7.841, 5.545, 1.96], [0.0, 5.545, 1.96], [-1.96, 6.931, 1.96], [-5.881, 6.931, 1.96], [1.96, 6.931, 1.96], [-1.96, 8.317, 3.921], [1.96, 2.772, 3.921], [-1.96, 2.772, 3.921], [-3.921, 4.158, 3.921], [-3.921, 9.703, 3.921], [0.0, 4.158, 3.921], [-3.9, 5.558, 5.91], [-7.855, 5.588, 5.797], [-0.007, 5.507, 5.928], [-1.927, 6.939, 5.9], [-5.874, 6.929, 5.884], [1.926, 6.943, 5.904], [-3.897, 9.671, 7.635], [-1.903, 8.374, 7.843], [1.951, 2.796, 7.828], [-3.897, 4.222, 7.918], [-0.018, 4.147, 7.935], [-1.983, 2.764, 7.9], [-3.941, 11.093, 9.5], [1.836, 6.714, 9.711], [-1.837, 6.965, 9.795], [-3.912, 5.763, 9.822], [-5.963, 7.025, 9.862], [-0.11, 5.313, 10.073], [-3.939, 9.251, 10.993], [-5.534, 4.056, 11.929], [-1.492, 1.831, 11.978], [-3.204, 5.103, 12.026], [0.744, 2.384, 12.084], [2.019, 4.473, 12.437], [-1.796, 7.147, 12.385], [-0.696, 4.498, 12.786], [-4.636, 7.417, 12.887], [-7.307, 5.763, 13.38], [-3.358, 2.979, 13.392], [-4.873, 5.098, 13.75], [-0.833, 2.319, 13.866], [-0.607, 6.644, 13.952], [-4.551, 9.474, 14.093], [1.652, 6.085, 14.345], [-2.312, 8.774, 14.39], [-2.771, 5.956, 14.645], [1.164, 3.167, 14.69], [-0.479, 5.322, 15.067], [-4.422, 8.103, 15.124], [-4.238, 4.214, 15.205], [-0.285, 1.424, 15.266], [-5.613, 6.15, 15.658], [-1.7, 3.382, 15.644], [-0.267, 7.506, 16.047], [-4.185, 10.275, 16.12], [-1.597, 9.446, 16.457], [2.32, 6.678, 16.472], [-1.443, 5.543, 16.588], [-5.37, 8.305, 16.627], [-3.067, 7.685, 17.005], [0.845, 4.916, 16.996], [-3.564, 4.865, 17.389], [0.357, 2.083, 17.417], [-5.21, 6.985, 17.815], [-1.294, 4.224, 17.799], [-1.097, 8.636, 17.97], [2.8, 5.869, 17.981], [-6.379, 5.034, 18.36], [-2.47, 2.266, 18.356], [-1.049, 6.396, 18.758], [-4.965, 9.164, 18.761], [-2.406, 8.334, 19.167], [1.503, 5.568, 19.161], [-2.234, 4.434, 19.309], [-6.143, 7.195, 19.325], [-3.862, 6.565, 19.722], [0.051, 3.793, 19.704], [-4.369, 3.74, 20.124], [-0.441, 0.961, 20.122], [-5.986, 5.871, 20.516], [-2.089, 3.103, 20.501], [-1.887, 7.515, 20.676], [2.017, 4.745, 20.663], [-3.252, 9.451, 21.093], [0.656, 6.683, 21.068], [-1.835, 5.273, 21.469], [-5.75, 8.044, 21.478], [-3.176, 7.218, 21.885], [0.718, 4.452, 21.851], [-3.014, 3.305, 22.025], [-6.92, 6.08, 22.012]]}}, {"contact_face": "(100)", "contact_strains_percent": [5.0, -0.7], "area_angstrom2": 43.5, "formula": "B30Ge24Si22Ti35", "electron_barrier_eV": 0.71, "hole_barrier_eV": 0.32, "interface_energy_J_per_m2": 1.37, "k_mesh": [6, 4, 1], "largest_force_eV_per_angstrom": 0.105, "relaxation_settled": true, "thickest_mixed_layer_angstrom": 0.5, "contact_atoms": 65, "contact_atoms_over_3.6_angstrom_from_the_semiconductors": 47, "structure_from_the_learned_potential": {"lattice_angstrom": [[0.0, 5.545, 0.0], [-7.841, 0.0, 0.0], [0.052, 1.041, 38.632]], "species": ["Ti", "Ti", "Ti", "B", "B", "B", "B", "B", "B", "Ti", "Ti", "Ti", "Ti", "Ti", "Ti", "Si", "Ge", "Ge", "Ge", "Si", "Si", "Si", "Si", "Ge", "Ge", "Si", "Si", "Ge", "Ge", "Si", "Si", "Ge", "Ge", "Si", "Si", "Ge", "Ge", "Si", "Si", "Ge", "Ge", "Si", "Si", "Ge", "Ge", "Si", "Si", "Ge", "Ge", "Si", "Si", "Ge", "Ge", "Si", "Ge", "Si", "Ge", "Ge", "Ge", "Ge", "Ti", "Ti", "Si", "Ti", "Ti", "Ti", "B", "B", "B", "B", "B", "B", "Ti", "Ti", "Ti", "Ti", "Ti", "Ti", "B", "B", "B", "B", "B", "B", "Ti", "Ti", "Ti", "Ti", "Ti", "Ti", "B", "B", "B", "B", "B", "B", "Ti", "Ti", "Ti", "Ti", "Ti", "Ti", "B", "B", "B", "B", "B", "B", "Ti", "Ti", "Ti"], "cartesian_positions_angstrom": [[-1.304, 4.326, -14.882], [-6.524, 0.626, -14.874], [-3.921, 2.467, -14.87], [-7.78, 2.39, -13.988], [-5.16, 4.251, -13.984], [-2.558, 0.543, -13.966], [-3.317, 4.418, -13.598], [-5.939, 2.566, -13.593], [-0.718, 0.714, -13.585], [-1.986, 2.494, -12.82], [-7.199, 4.35, -12.832], [-4.596, 0.642, -12.778], [-4.508, 3.413, -11.896], [-7.179, 1.528, -11.897], [-1.991, 5.264, -11.845], [-5.977, 5.096, -10.728], [-0.648, 3.316, -10.764], [-2.776, 1.863, -10.326], [-5.329, 1.825, -9.956], [-3.802, 5.132, -9.923], [-0.279, 5.506, -9.871], [-2.009, 2.691, -7.987], [-5.844, 2.802, -7.83], [-0.042, 4.132, -7.861], [-3.875, 4.161, -7.728], [-3.901, 0.04, -5.847], [-0.009, -0.016, -5.886], [-5.892, 1.381, -5.889], [-1.942, 1.399, -5.92], [-1.96, 2.772, -3.921], [-5.881, 2.772, -3.921], [-3.921, 4.158, -3.921], [0.0, 4.158, -3.921], [0.0, 0.0, -1.96], [-3.921, 0.0, -1.96], [-1.96, 1.386, -1.96], [-5.881, 1.386, -1.96], [-5.881, 2.772, 0.0], [-1.96, 2.772, 0.0], [0.0, 4.158, 0.0], [-3.921, 4.158, 0.0], [-3.921, 0.0, 1.96], [0.0, 0.0, 1.96], [-5.881, 1.386, 1.96], [-1.96, 1.386, 1.96], [-1.96, 2.772, 3.921], [-5.881, 2.772, 3.921], [-3.921, 4.158, 3.921], [0.0, 4.158, 3.921], [0.013, 0.106, 5.856], [-4.046, -0.206, 6.009], [-2.043, 1.352, 5.963], [-5.781, 1.46, 5.921], [-5.19, 3.485, 7.233], [-7.409, 4.255, 7.747], [-1.281, 2.551, 7.954], [-5.672, 0.632, 8.941], [-4.884, 2.884, 9.522], [-2.505, 4.057, 9.467], [-8.26, 0.832, 9.444], [-6.593, 4.518, 10.756], [-3.793, 0.667, 10.737], [-1.271, 2.648, 11.252], [-6.504, 1.684, 11.555], [-3.813, 3.492, 11.762], [-1.267, 5.354, 11.712], [-5.117, 5.292, 12.467], [-7.706, 3.474, 12.57], [-2.538, 1.567, 12.581], [-5.898, 3.609, 12.842], [-3.281, 5.455, 12.883], [-0.616, 1.7, 13.006], [-4.553, 1.681, 13.768], [-7.141, 5.402, 13.771], [-1.909, 3.527, 13.817], [-1.914, 0.752, 14.684], [-7.134, 2.611, 14.672], [-4.532, 4.446, 14.654], [-0.66, 4.537, 15.57], [-5.892, 0.84, 15.558], [-3.284, 2.686, 15.569], [-2.506, 4.357, 15.925], [-7.724, 0.659, 15.933], [-5.112, 2.512, 15.919], [-1.255, 2.596, 16.824], [-6.48, 4.444, 16.822], [-3.871, 0.747, 16.822], [-1.255, 5.369, 17.701], [-6.481, 1.672, 17.698], [-3.869, 3.519, 17.701], [-7.726, 3.434, 18.592], [-5.113, 5.282, 18.591], [-2.5, 1.585, 18.593], [-3.279, 5.461, 18.956], [-0.664, 1.764, 18.956], [-5.892, 3.612, 18.955], [-1.911, 3.525, 19.851], [-7.138, 5.372, 19.852], [-4.525, 1.677, 19.852], [-1.91, 0.753, 20.726], [-7.138, 2.601, 20.724], [-4.524, 4.449, 20.725], [-0.663, 4.534, 21.622], [-5.891, 0.839, 21.623], [-3.278, 2.688, 21.625], [-2.499, 4.357, 21.982], [-7.726, 0.66, 21.982], [-5.113, 2.509, 21.983], [-1.255, 2.593, 22.881], [-6.481, 4.444, 22.881], [-3.865, 0.748, 22.883]]}, "structure_relaxed_in_r2scan": {"lattice_angstrom": [[0.0, 5.545, 0.0], [-7.841, 0.0, 0.0], [0.06, 1.039, 38.654]], "species": ["Ti", "Ti", "Ti", "B", "B", "B", "B", "B", "B", "Ti", "Ti", "Ti", "Ti", "Ti", "Ti", "Si", "Ge", "Ge", "Ge", "Si", "Si", "Si", "Si", "Ge", "Ge", "Si", "Si", "Ge", "Ge", "Si", "Si", "Ge", "Ge", "Si", "Si", "Ge", "Ge", "Si", "Si", "Ge", "Ge", "Si", "Si", "Ge", "Ge", "Si", "Si", "Ge", "Ge", "Si", "Si", "Ge", "Ge", "Si", "Ge", "Si", "Ge", "Ge", "Ge", "Ge", "Ti", "Ti", "Si", "Ti", "Ti", "Ti", "B", "B", "B", "B", "B", "B", "Ti", "Ti", "Ti", "Ti", "Ti", "Ti", "B", "B", "B", "B", "B", "B", "Ti", "Ti", "Ti", "Ti", "Ti", "Ti", "B", "B", "B", "B", "B", "B", "Ti", "Ti", "Ti", "Ti", "Ti", "Ti", "B", "B", "B", "B", "B", "B", "Ti", "Ti", "Ti"], "cartesian_positions_angstrom": [[-1.313, 4.328, -14.919], [-6.539, 0.632, -14.904], [-3.93, 2.469, -14.902], [-7.799, 2.399, -14.009], [-5.173, 4.247, -14.01], [-2.577, 0.55, -13.982], [-3.326, 4.423, -13.634], [-5.947, 2.568, -13.627], [-0.736, 0.72, -13.605], [-2.001, 2.518, -12.816], [-7.207, 4.373, -12.858], [-4.635, 0.651, -12.761], [-4.524, 3.414, -11.927], [-7.186, 1.533, -11.901], [-2.01, 5.272, -11.855], [-6.037, 5.001, -10.69], [-0.643, 3.336, -10.736], [-2.817, 1.881, -10.322], [-5.356, 1.805, -9.944], [-3.839, 5.126, -9.919], [-0.328, 5.57, -9.824], [-1.979, 2.692, -7.98], [-5.824, 2.807, -7.792], [-0.022, 4.148, -7.841], [-3.848, 4.158, -7.719], [-3.888, 0.039, -5.84], [0.005, -0.011, -5.867], [-5.879, 1.375, -5.878], [-1.931, 1.398, -5.922], [-1.96, 2.772, -3.921], [-5.881, 2.772, -3.921], [-3.921, 4.158, -3.921], [0.0, 4.158, -3.921], [0.0, 0.0, -1.96], [-3.921, 0.0, -1.96], [-1.96, 1.386, -1.96], [-5.881, 1.386, -1.96], [-5.881, 2.772, 0.0], [-1.96, 2.772, 0.0], [0.0, 4.158, 0.0], [-3.921, 4.158, 0.0], [-3.921, 0.0, 1.96], [0.0, 0.0, 1.96], [-5.881, 1.386, 1.96], [-1.96, 1.386, 1.96], [-1.96, 2.772, 3.921], [-5.881, 2.772, 3.921], [-3.921, 4.158, 3.921], [0.0, 4.158, 3.921], [0.038, 0.125, 5.849], [-4.02, -0.191, 6.0], [-2.018, 1.374, 5.982], [-5.749, 1.47, 5.904], [-5.137, 3.479, 7.207], [-7.348, 4.259, 7.714], [-1.232, 2.58, 7.982], [-5.707, 0.617, 8.95], [-4.856, 2.899, 9.516], [-2.439, 4.072, 9.511], [-8.26, 0.844, 9.484], [-6.616, 4.497, 10.765], [-3.843, 0.613, 10.728], [-1.273, 2.637, 11.256], [-6.525, 1.666, 11.571], [-3.814, 3.476, 11.759], [-1.273, 5.352, 11.735], [-5.137, 5.261, 12.482], [-7.716, 3.466, 12.581], [-2.556, 1.548, 12.601], [-5.906, 3.605, 12.856], [-3.297, 5.43, 12.903], [-0.62, 1.673, 13.02], [-4.555, 1.671, 13.758], [-7.148, 5.373, 13.792], [-1.916, 3.519, 13.828], [-1.935, 0.73, 14.692], [-7.133, 2.594, 14.676], [-4.545, 4.444, 14.666], [-0.663, 4.524, 15.571], [-5.896, 0.827, 15.558], [-3.286, 2.675, 15.566], [-2.517, 4.352, 15.94], [-7.734, 0.653, 15.941], [-5.118, 2.502, 15.922], [-1.26, 2.583, 16.82], [-6.48, 4.429, 16.817], [-3.873, 0.734, 16.821], [-1.252, 5.358, 17.704], [-6.486, 1.657, 17.7], [-3.875, 3.507, 17.7], [-7.734, 3.43, 18.585], [-5.122, 5.278, 18.586], [-2.509, 1.58, 18.589], [-3.28, 5.451, 18.962], [-0.666, 1.754, 18.96], [-5.894, 3.604, 18.96], [-1.918, 3.524, 19.844], [-7.144, 5.375, 19.845], [-4.53, 1.678, 19.846], [-1.918, 0.753, 20.73], [-7.141, 2.604, 20.727], [-4.536, 4.448, 20.729], [-0.665, 4.526, 21.615], [-5.892, 0.832, 21.617], [-3.277, 2.678, 21.617], [-2.509, 4.354, 21.984], [-7.734, 0.663, 21.983], [-5.12, 2.507, 21.981], [-1.261, 2.585, 22.882], [-6.48, 4.439, 22.879], [-3.864, 0.742, 22.884]]}}, {"contact_face": "(101)", "contact_strains_percent": [-1.0, -5.4], "area_angstrom2": 87.0, "formula": "B48Ge52Si51Ti56", "electron_barrier_eV": 0.54, "hole_barrier_eV": 0.49, "interface_energy_J_per_m2": 1.19, "k_mesh": [4, 2, 1], "largest_force_eV_per_angstrom": 0.085, "relaxation_settled": true, "thickest_mixed_layer_angstrom": 0.0, "contact_atoms": 104, "contact_atoms_over_3.6_angstrom_from_the_semiconductors": 67, "structure_from_the_learned_potential": {"lattice_angstrom": [[-7.841, 0.0, 0.0], [-3.921, -11.089, 0.0], [-1.777, 4.808, 37.419]], "species": ["Ti", "Ti", "Ti", "Ti", "B", "B", "B", "B", "B", "B", "B", "B", "B", "B", "B", "B", "B", "B", "B", "B", "Ti", "Ti", "Ti", "Ti", "Ti", "Ti", "Ti", "Ti", "Ti", "Ti", "Ti", "Ti", "Ge", "Ge", "Ge", "Si", "Ge", "Ge", "Si", "Ge", "Si", "Si", "Si", "Ge", "Ge", "Si", "Ge", "Si", "Si", "Ge", "Ge", "Si", "Ge", "Si", "Si", "Ge", "Si", "Ge", "Si", "Si", "Si", "Si", "Ge", "Ge", "Ge", "Ge", "Si", "Si", "Si", "Si", "Ge", "Ge", "Ge", "Ge", "Si", "Si", "Si", "Si", "Ge", "Ge", "Ge", "Ge", "Si", "Si", "Si", "Si", "Ge", "Ge", "Ge", "Ge", "Si", "Si", "Si", "Si", "Ge", "Ge", "Ge", "Ge", "Si", "Si", "Si", "Si", "Ge", "Ge", "Ge", "Ge", "Si", "Si", "Si", "Si", "Ge", "Ge", "Ge", "Ge", "Ge", "Si", "Ge", "Si", "Ge", "Si", "Si", "Ge", "Si", "Ge", "Ge", "Si", "Ge", "Si", "Si", "Ge", "Si", "Ge", "Si", "Ge", "Si", "Ti", "Ti", "Ti", "Ti", "Ti", "Ti", "Ti", "Ti", "Ti", "Ti", "Ti", "Ti", "B", "B", "B", "B", "B", "B", "B", "B", "B", "B", "B", "B", "B", "B", "B", "B", "Ti", "Ti", "Ti", "Ti", "Ti", "Ti", "Ti", "Ti", "Ti", "Ti", "Ti", "Ti", "Ti", "Ti", "Ti", "Ti", "B", "B", "B", "B", "B", "B", "B", "B", "B", "B", "B", "B", "B", "B", "B", "B", "Ti", "Ti", "Ti", "Ti", "Ti", "Ti", "Ti", "Ti", "Ti", "Ti", "Ti", "Ti"], "cartesian_positions_angstrom": [[-4.841, -0.223, -16.523], [-2.879, -5.76, -16.491], [-9.743, -8.541, -16.496], [-3.869, -3.003, -16.481], [-3.99, -7.801, -16.256], [-5.962, -2.262, -16.252], [-10.844, -10.564, -16.244], [-4.974, -5.026, -16.22], [-6.652, -10.471, -16.044], [-7.645, -7.7, -16.024], [-1.788, -2.156, -15.992], [-8.607, -4.919, -15.988], [-7.908, -9.401, -15.512], [-3.028, -1.052, -15.479], [-8.895, -6.609, -15.468], [-2.033, -3.832, -15.435], [-6.644, -0.938, -15.423], [-4.685, -6.5, -15.38], [-3.716, -9.282, -15.354], [-5.684, -3.73, -15.325], [-0.895, -0.241, -15.044], [-5.81, -8.518, -15.033], [-7.789, -2.916, -14.982], [-6.753, -5.815, -14.963], [-3.094, -7.44, -14.124], [-5.099, -1.853, -14.115], [-9.895, -10.252, -14.049], [-4.018, -4.695, -14.024], [-8.208, -7.994, -13.794], [-7.059, -10.602, -13.742], [-9.108, -5.14, -13.709], [-2.377, -2.3, -13.697], [-6.451, -4.036, -13.172], [-4.395, -9.59, -13.128], [-7.993, -1.038, -12.565], [-6.382, -8.592, -12.106], [-4.329, -0.804, -11.932], [-3.465, -6.268, -11.864], [-9.787, -8.262, -11.866], [-7.756, -6.568, -11.808], [-4.63, -3.17, -11.808], [-2.364, -3.916, -11.777], [-0.106, -0.045, -10.129], [-5.957, -9.671, -9.933], [-9.959, -9.64, -9.866], [-7.963, -10.978, -9.795], [-5.667, -4.119, -9.756], [-7.657, -5.492, -9.715], [-3.829, -5.63, -9.589], [-1.869, -4.279, -9.502], [-7.837, -1.298, -7.991], [-5.884, -8.407, -7.865], [-3.937, -1.334, -7.862], [-9.806, -8.341, -7.846], [-5.881, -2.709, -7.859], [-7.796, -6.982, -7.836], [-1.943, -2.671, -7.796], [-3.942, -7.044, -7.726], [-7.843, -5.551, -5.892], [-3.934, -5.527, -5.872], [-3.916, -0.001, -5.871], [0.02, -0.01, -5.925], [-9.785, -9.709, -5.879], [-5.869, -9.734, -5.875], [-5.897, -4.134, -5.901], [-1.957, -4.14, -5.882], [-5.881, -2.772, -3.921], [-1.96, -2.772, -3.921], [-5.881, -8.317, -3.921], [-9.802, -8.317, -3.921], [-7.841, -6.931, -3.921], [-3.921, -6.931, -3.921], [-3.921, -1.386, -3.921], [-7.841, -1.386, -3.921], [-3.921, 0.0, -1.96], [0.0, 0.0, -1.96], [-3.921, -5.545, -1.96], [-7.841, -5.545, -1.96], [-5.881, -4.158, -1.96], [-1.96, -4.158, -1.96], [-5.881, -9.703, -1.96], [-9.802, -9.703, -1.96], [-5.881, -8.317, 0.0], [-9.802, -8.317, 0.0], [-1.96, -2.772, 0.0], [-5.881, -2.772, 0.0], [-3.921, -1.386, 0.0], [-7.841, -1.386, 0.0], [-3.921, -6.931, 0.0], [-7.841, -6.931, 0.0], [-3.921, -5.545, 1.96], [-7.841, -5.545, 1.96], [0.0, 0.0, 1.96], [-3.921, 0.0, 1.96], [-5.881, -9.703, 1.96], [-9.802, -9.703, 1.96], [-1.96, -4.158, 1.96], [-5.881, -4.158, 1.96], [-1.96, -2.772, 3.921], [-5.881, -2.772, 3.921], [-9.802, -8.317, 3.921], [-5.881, -8.317, 3.921], [-3.921, -6.931, 3.921], [-7.841, -6.931, 3.921], [-7.841, -1.386, 3.921], [-3.921, -1.386, 3.921], [0.008, -0.033, 5.855], [-3.939, 0.084, 5.798], [-7.848, -5.542, 5.986], [-3.917, -5.58, 5.906], [-1.988, -4.141, 5.984], [-5.86, -4.187, 5.873], [-9.827, -9.698, 5.85], [-5.859, -9.745, 5.818], [-7.821, -1.486, 7.756], [-5.79, -2.72, 7.742], [-3.93, -7.059, 7.818], [-5.884, -8.435, 7.789], [-3.976, -1.174, 7.768], [-9.747, -8.366, 7.833], [-2.092, -2.612, 7.911], [-7.774, -7.032, 7.923], [-11.601, -11.029, 9.507], [-5.858, -9.887, 9.705], [-5.116, -3.68, 9.827], [-4.128, -5.902, 9.884], [-9.74, -9.521, 9.902], [-3.944, -0.211, 10.059], [-2.683, -2.931, 10.189], [-9.538, -5.166, 10.356], [-7.898, -6.916, 10.4], [-7.808, -0.904, 11.642], [-5.91, -6.193, 11.679], [-4.87, -8.844, 11.69], [-6.85, -3.489, 11.698], [-10.118, -7.857, 12.094], [-4.332, -2.349, 12.12], [-9.244, -10.719, 12.192], [-3.426, -5.14, 12.262], [-2.493, -0.071, 12.497], [-1.506, -2.91, 12.53], [-7.403, -8.355, 12.562], [-8.347, -5.576, 12.644], [-3.648, -10.078, 13.563], [-6.568, -1.762, 13.624], [-4.632, -7.263, 13.635], [-5.613, -4.522, 13.642], [-5.755, -9.317, 13.816], [-0.864, -1.014, 13.848], [-6.737, -6.548, 13.876], [-7.708, -3.772, 13.886], [-9.388, -9.19, 13.91], [-4.481, -0.881, 13.939], [-2.522, -6.422, 13.949], [-3.507, -3.642, 13.962], [-10.614, -8.109, 14.475], [-9.646, -10.878, 14.502], [-4.728, -2.557, 14.516], [-3.76, -5.334, 14.549], [-5.487, -10.792, 14.687], [-8.432, -2.475, 14.728], [-6.469, -8.028, 14.729], [-7.447, -5.25, 14.775], [-7.565, -10.046, 14.958], [-2.664, -1.725, 14.977], [-1.687, -4.502, 15.0], [-8.551, -7.28, 14.996], [-4.728, -8.925, 15.905], [-5.706, -6.147, 15.938], [-7.674, -0.594, 15.911], [-6.688, -3.365, 15.939], [-9.914, -9.408, 16.292], [-3.053, -6.642, 16.302], [-5.012, -1.081, 16.301], [-4.032, -3.857, 16.313], [-6.133, -11.056, 17.194], [-7.11, -8.291, 17.199], [-1.231, -2.735, 17.204], [-8.09, -5.514, 17.208], [-9.19, -7.543, 17.487], [-2.33, -4.766, 17.49], [-8.212, -10.311, 17.494], [-3.31, -1.99, 17.494], [-4.02, -10.21, 17.706], [-4.996, -7.442, 17.706], [-6.959, -1.886, 17.708], [-5.977, -4.662, 17.714], [-5.278, -9.125, 18.218], [-6.256, -6.35, 18.222], [-0.378, -0.799, 18.22], [-7.238, -3.574, 18.223], [-4.019, -0.695, 18.426], [-8.919, -9.017, 18.422], [-3.038, -3.466, 18.427], [-9.901, -6.246, 18.422], [-3.162, -8.278, 18.712], [-4.141, -5.499, 18.711], [-10.025, -11.041, 18.721], [-5.123, -2.723, 18.716], [-7.215, -9.92, 19.627], [-8.192, -7.154, 19.609], [-2.311, -1.591, 19.616], [-9.17, -4.373, 19.599], [-4.565, -10.414, 20.025], [-5.549, -7.646, 19.995], [-7.507, -2.094, 20.001], [-6.524, -4.87, 20.007]]}, "structure_relaxed_in_r2scan": {"lattice_angstrom": [[-7.841, 0.0, 0.0], [-3.921, -11.089, 0.0], [-1.763, 4.794, 37.408]], "species": ["Ti", "Ti", "Ti", "Ti", "B", "B", "B", "B", "B", "B", "B", "B", "B", "B", "B", "B", "B", "B", "B", "B", "Ti", "Ti", "Ti", "Ti", "Ti", "Ti", "Ti", "Ti", "Ti", "Ti", "Ti", "Ti", "Ge", "Ge", "Ge", "Si", "Ge", "Ge", "Si", "Ge", "Si", "Si", "Si", "Ge", "Ge", "Si", "Ge", "Si", "Si", "Ge", "Ge", "Si", "Ge", "Si", "Si", "Ge", "Si", "Ge", "Si", "Si", "Si", "Si", "Ge", "Ge", "Ge", "Ge", "Si", "Si", "Si", "Si", "Ge", "Ge", "Ge", "Ge", "Si", "Si", "Si", "Si", "Ge", "Ge", "Ge", "Ge", "Si", "Si", "Si", "Si", "Ge", "Ge", "Ge", "Ge", "Si", "Si", "Si", "Si", "Ge", "Ge", "Ge", "Ge", "Si", "Si", "Si", "Si", "Ge", "Ge", "Ge", "Ge", "Si", "Si", "Si", "Si", "Ge", "Ge", "Ge", "Ge", "Ge", "Si", "Ge", "Si", "Ge", "Si", "Si", "Ge", "Si", "Ge", "Ge", "Si", "Ge", "Si", "Si", "Ge", "Si", "Ge", "Si", "Ge", "Si", "Ti", "Ti", "Ti", "Ti", "Ti", "Ti", "Ti", "Ti", "Ti", "Ti", "Ti", "Ti", "B", "B", "B", "B", "B", "B", "B", "B", "B", "B", "B", "B", "B", "B", "B", "B", "Ti", "Ti", "Ti", "Ti", "Ti", "Ti", "Ti", "Ti", "Ti", "Ti", "Ti", "Ti", "Ti", "Ti", "Ti", "Ti", "B", "B", "B", "B", "B", "B", "B", "B", "B", "B", "B", "B", "B", "B", "B", "B", "Ti", "Ti", "Ti", "Ti", "Ti", "Ti", "Ti", "Ti", "Ti", "Ti", "Ti", "Ti"], "cartesian_positions_angstrom": [[-4.817, -0.223, -16.521], [-2.862, -5.769, -16.494], [-9.723, -8.552, -16.494], [-3.852, -3.012, -16.473], [-3.974, -7.807, -16.263], [-5.947, -2.274, -16.254], [-10.828, -10.574, -16.255], [-4.964, -5.035, -16.226], [-6.627, -10.482, -16.047], [-7.622, -7.705, -16.031], [-1.762, -2.165, -16.01], [-8.597, -4.936, -16.006], [-7.886, -9.404, -15.53], [-3.0, -1.058, -15.503], [-8.881, -6.62, -15.495], [-2.014, -3.846, -15.464], [-6.615, -0.947, -15.404], [-4.672, -6.505, -15.379], [-3.689, -9.282, -15.351], [-5.667, -3.746, -15.325], [-0.865, -0.255, -15.028], [-5.791, -8.526, -15.043], [-7.774, -2.934, -15.008], [-6.751, -5.821, -14.977], [-3.085, -7.436, -14.121], [-5.065, -1.862, -14.128], [-9.85, -10.248, -14.094], [-4.004, -4.734, -14.015], [-8.19, -8.005, -13.808], [-7.093, -10.621, -13.769], [-9.134, -5.156, -13.742], [-2.415, -2.346, -13.744], [-6.445, -4.006, -13.189], [-4.365, -9.602, -13.126], [-8.66, -0.984, -12.286], [-6.384, -8.622, -12.11], [-4.344, -0.837, -11.92], [-3.428, -6.258, -11.871], [-9.837, -8.342, -11.917], [-7.716, -6.519, -11.857], [-4.62, -3.212, -11.835], [-2.273, -3.868, -11.78], [-0.151, -0.006, -10.053], [-5.99, -9.618, -9.893], [-9.955, -9.637, -9.873], [-7.962, -10.986, -9.786], [-5.641, -4.121, -9.767], [-7.637, -5.499, -9.717], [-3.799, -5.639, -9.589], [-1.855, -4.279, -9.509], [-7.844, -1.315, -7.964], [-5.9, -8.383, -7.824], [-3.935, -1.329, -7.852], [-9.814, -8.332, -7.843], [-5.873, -2.713, -7.86], [-7.806, -6.963, -7.825], [-1.948, -2.682, -7.791], [-3.951, -7.037, -7.722], [-7.851, -5.541, -5.885], [-3.937, -5.526, -5.869], [-3.913, -0.0, -5.864], [0.023, -0.005, -5.918], [-9.781, -9.707, -5.88], [-5.871, -9.737, -5.862], [-5.901, -4.133, -5.901], [-1.966, -4.138, -5.877], [-5.881, -2.772, -3.921], [-1.96, -2.772, -3.921], [-5.881, -8.317, -3.921], [-9.802, -8.317, -3.921], [-7.841, -6.931, -3.921], [-3.921, -6.931, -3.921], [-3.921, -1.386, -3.921], [-7.841, -1.386, -3.921], [-3.921, 0.0, -1.96], [0.0, 0.0, -1.96], [-3.921, -5.545, -1.96], [-7.841, -5.545, -1.96], [-5.881, -4.158, -1.96], [-1.96, -4.158, -1.96], [-5.881, -9.703, -1.96], [-9.802, -9.703, -1.96], [-5.881, -8.317, 0.0], [-9.802, -8.317, 0.0], [-1.96, -2.772, 0.0], [-5.881, -2.772, 0.0], [-3.921, -1.386, 0.0], [-7.841, -1.386, 0.0], [-3.921, -6.931, 0.0], [-7.841, -6.931, 0.0], [-3.921, -5.545, 1.96], [-7.841, -5.545, 1.96], [0.0, 0.0, 1.96], [-3.921, 0.0, 1.96], [-5.881, -9.703, 1.96], [-9.802, -9.703, 1.96], [-1.96, -4.158, 1.96], [-5.881, -4.158, 1.96], [-1.96, -2.772, 3.921], [-5.881, -2.772, 3.921], [-9.802, -8.317, 3.921], [-5.881, -8.317, 3.921], [-3.921, -6.931, 3.921], [-7.841, -6.931, 3.921], [-7.841, -1.386, 3.921], [-3.921, -1.386, 3.921], [0.01, -0.032, 5.854], [-3.936, 0.114, 5.771], [-7.851, -5.521, 5.98], [-3.925, -5.578, 5.9], [-2.001, -4.136, 5.986], [-5.86, -4.176, 5.875], [-9.835, -9.684, 5.846], [-5.849, -9.724, 5.83], [-7.824, -1.47, 7.766], [-5.772, -2.69, 7.732], [-3.927, -7.031, 7.824], [-5.884, -8.413, 7.808], [-3.984, -1.121, 7.746], [-9.762, -8.359, 7.83], [-2.111, -2.582, 7.885], [-7.792, -7.015, 7.921], [-11.638, -11.026, 9.526], [-5.912, -9.886, 9.715], [-5.13, -3.628, 9.83], [-4.122, -5.838, 9.869], [-9.82, -9.493, 9.904], [-3.995, -0.2, 10.036], [-2.697, -2.79, 10.191], [-9.49, -5.035, 10.378], [-7.891, -6.877, 10.385], [-7.792, -0.96, 11.631], [-5.912, -6.195, 11.695], [-4.865, -8.855, 11.694], [-6.836, -3.526, 11.688], [-10.097, -7.924, 12.133], [-4.326, -2.377, 12.162], [-9.213, -10.701, 12.22], [-3.402, -5.162, 12.259], [-2.496, -0.099, 12.501], [-1.515, -2.948, 12.538], [-7.41, -8.387, 12.552], [-8.354, -5.584, 12.636], [-3.647, -10.103, 13.575], [-6.573, -1.788, 13.629], [-4.634, -7.278, 13.64], [-5.62, -4.544, 13.639], [-5.765, -9.351, 13.811], [-0.88, -1.045, 13.845], [-6.751, -6.579, 13.872], [-7.72, -3.798, 13.891], [-9.398, -9.218, 13.942], [-4.491, -0.911, 13.946], [-2.536, -6.451, 13.953], [-3.522, -3.675, 13.963], [-10.632, -8.134, 14.494], [-9.65, -10.904, 14.511], [-4.74, -2.583, 14.522], [-3.772, -5.361, 14.546], [-5.491, -10.823, 14.695], [-8.438, -2.504, 14.738], [-6.478, -8.056, 14.729], [-7.458, -5.28, 14.785], [-7.573, -10.072, 14.952], [-2.673, -1.761, 14.961], [-1.698, -4.527, 14.982], [-8.561, -7.302, 14.982], [-4.723, -8.94, 15.902], [-5.704, -6.169, 15.927], [-7.668, -0.623, 15.904], [-6.68, -3.382, 15.931], [-9.912, -9.429, 16.294], [-3.054, -6.663, 16.305], [-5.01, -1.108, 16.305], [-4.034, -3.875, 16.315], [-6.113, -11.075, 17.178], [-7.094, -8.313, 17.185], [-1.214, -2.757, 17.193], [-8.072, -5.536, 17.198], [-9.179, -7.566, 17.479], [-2.318, -4.789, 17.481], [-8.202, -10.334, 17.482], [-3.298, -2.014, 17.482], [-3.998, -10.229, 17.693], [-4.979, -7.462, 17.694], [-6.938, -1.907, 17.698], [-5.956, -4.683, 17.701], [-5.267, -9.147, 18.206], [-6.247, -6.374, 18.209], [-0.368, -0.823, 18.206], [-7.226, -3.597, 18.211], [-3.999, -0.715, 18.417], [-8.9, -9.038, 18.415], [-3.019, -3.487, 18.422], [-9.884, -6.268, 18.416], [-3.152, -8.3, 18.703], [-4.132, -5.522, 18.705], [-10.014, -11.065, 18.711], [-5.111, -2.748, 18.706], [-7.182, -9.944, 19.603], [-8.162, -7.174, 19.594], [-2.28, -1.608, 19.598], [-9.138, -4.398, 19.584], [-4.538, -10.436, 20.001], [-5.524, -7.667, 19.988], [-7.479, -2.118, 19.99], [-6.498, -4.893, 19.992]]}}], "notes_on_the_results": {"notes": ["the search could add or remove atoms at the chemical potentials given, as if from a reservoir, and the interface energy includes what that gained; had the two crystals been their only source, with pure elements left over, the same cells would give 1.99 J/m², or less if those elements reacted in turn"]}, "run_times": ["structure search with the learned potential PET-MAD, 4 runs (111 to 207 atoms): 892 to 1,577 s each on 16 vCPUs (AMD EPYC).", "r²SCAN relaxation in our DFT code, 3 runs (111 to 207 atoms): 114 to 342 s each on 16 vCPUs (Intel Xeon).", "r²SCAN single point in our DFT code (154 atoms): 971 s on 16 vCPUs (Intel Xeon).", "r²SCAN single point in our DFT code, 2 runs (111 to 207 atoms): 262 to 274 s each on 16 vCPUs (Intel Xeon)."]}